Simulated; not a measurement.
{"material": "amorphous Zn₅₅Sn₄₅ oxide", "nominal_atomic_percent": {"O": 59.18, "Sn": 18.37, "Zn": 22.45}, "how_its_cells_were_made": "The learned potential PET-MAD-S 1.6 cooled 6 melts of about 98 atoms (starting temperature 2800 to 3500 K) at 62 to 77 K/ps, with its pressure corrected to DFT's, to 45% of their starting temperature, and then to 300 K in a few ps. VASP, in r²SCAN+rVV10 without spin, then relaxed each glass's atoms and volume at 0 K. Springs kept the hot anions from pairing. So fast a quench leaves more disorder than a real glass has, and the composition may really crystallise or unmix.", "cell": "Number 3 of 6. One cell's values scatter about the glass's.", "atoms_in_the_cell": {"O": 58, "Sn": 18, "Zn": 22}, "structure": {"method": "A learned potential's quench, last relaxed in r²SCAN+rVV10 by our DFT code.", "cubic_cell_side_angstrom": 10.683, "positions_angstrom": {"O": [[5.99, 6.77, 2.05], [3.99, 7.63, 7.63], [1.66, 5.48, 7.88], [7.08, 2.9, 5.76], [9.19, 7.05, 4.19], [6.62, 3.77, 2.72], [2.69, 8.94, 2.1], [0.28, 0.42, 10.34], [6.74, 5.12, 7.35], [0.71, 6.09, 2.08], [1.63, 3.32, 3.35], [10.42, 8.69, 1.69], [5.91, 10.62, 9.12], [8.71, 5.52, 1.64], [4.19, 2.53, 6.66], [1.46, 0.54, 1.96], [9.82, 3.49, 7.54], [1.64, 3.16, 6.14], [4.03, 1.32, 3.34], [8.27, 10.41, 10.58], [8.63, 0.8, 8.12], [9.41, 4.18, 4.62], [10.2, 5.66, 9.91], [6.62, 7.94, 6.06], [8.16, 7.83, 0.31], [1.44, 2.75, 8.83], [9.12, 2.72, 2.22], [0.74, 8.78, 4.27], [2.69, 9.66, 9.98], [8.35, 8.81, 8.22], [6.34, 7.15, 9.11], [5.5, 9.34, 0.94], [4.96, 9.26, 3.98], [10.07, 1.34, 4.18], [9.39, 9.52, 5.62], [0.87, 3.17, 0.78], [6.25, 2.48, 8.51], [7.66, 9.02, 3.24], [2.1, 0.6, 4.96], [3.27, 7.77, 5.06], [3.95, 5.13, 6.64], [0.98, 6.09, 5.23], [3.99, 4.48, 9.18], [9.46, 6.52, 7.08], [7.19, 1.19, 3.4], [0.5, 10.68, 7.55], [3.79, 1.65, 10.11], [6.36, 2.06, 0.65], [6.01, 5.79, 4.5], [3.96, 4.05, 1.42], [1.14, 8.06, 7.2], [3.77, 10.27, 7.11], [8.68, 2.95, 10.1], [4.32, 3.83, 4.31], [3.48, 6.45, 2.68], [0.14, 8.38, 9.86], [6.42, 4.66, 10.65], [6.19, 10.58, 6.16]], "Sn": [[8.37, 2.56, 4.17], [2.89, 2.41, 4.66], [5.02, 5.1, 2.83], [7.87, 3.78, 1.08], [9.94, 6.93, 0.73], [2.75, 3.77, 7.74], [7.59, 6.97, 7.52], [7.47, 1.35, 9.73], [10.4, 7.71, 5.69], [4.72, 8.78, 6.04], [2.53, 6.67, 6.5], [0.33, 2.1, 2.46], [4.91, 3.29, 10.47], [9.84, 10.04, 9.06], [1.24, 9.61, 0.69], [5.16, 0.99, 7.52], [5.61, 4.31, 5.8], [4.55, 8.18, 2.31]], "Zn": [[9.6, 9.02, 3.44], [9.9, 5.45, 3.3], [10.5, 3.75, 9.66], [0.35, 10.65, 5.36], [6.82, 6.49, 0.32], [2.79, 10.47, 3.36], [5.61, 1.99, 2.62], [6.89, 8.97, 9.64], [7.94, 3.46, 7.53], [7.99, 10.14, 6.73], [7.58, 9.4, 1.41], [7.26, 7.22, 4.1], [0.28, 6.76, 8.55], [4.38, 10.46, 10.46], [0.04, 4.45, 6.04], [1.85, 1.74, 10.44], [0.24, 1.9, 7.48], [4.85, 6.06, 8.45], [2.17, 9.63, 8.06], [1.99, 4.55, 1.76], [1.79, 7.33, 3.38], [6.55, 10.33, 4.17]]}}, "density": {"method": "The volume that VASP's r²SCAN+rVV10 gave after the learned potential's quench.", "known_error": "It was 4% from the measured density (root mean square) in 45 oxide glasses and dense films.", "g_per_cm3": 6.13}, "thermal_conductivity": {"method": "Calculated by the harmonic theory of Allen and Feldman, in r²SCAN+rVV10 without spin, by our plane-wave PAW DFT code. That relaxed the cell's atoms again at its volume, to 0.003 eV/Å, and found its force constants by perturbation theory, at 500 eV and Γ. They were interpolated to 4×4×4 wavevectors, with the long-ranged forces of the Born charges. A mode's diffusivity sums its couplings to the others by the heat flux, and we gave that sum's delta function a Gaussian's standard deviation of 1 meV, which is four spacings of the lower half of the modes. The modes have Bose–Einstein statistics, and the structure is frozen at every temperature. Anharmonicity, the long free paths of sound waves, any electrons' heat and a film's interfaces are left out.", "known_error": "It usually reads low, and it failed its check on films. For about 55 bulk oxide glasses at room temperature, it gave a median 0.8 of the measured value, and 0.65 to 1.1 for eight in ten. About a quarter of those were measured as diffusivities, which we multiplied by our own heat capacities. For 19 oxide and nitride films the median was 0.8 too, but that range was 0.5 to 1.6, and it predicted the changes between one laboratory's films no better than assuming none. In–Zn and In–Ga–Zn oxides read 0.45 to 0.75, and no oxide of Hf or Zr could be checked. Other temperatures are nearly unchecked, and the cold values can be much lower still, as Si₃N₄'s was at 100 K.", "at_300_k_w_per_m_k": 0.847, "along_x_y_and_z_at_300_k_w_per_m_k": [0.887, 0.866, 0.789], "by_temperature_w_per_m_k": {"100 K": 0.474, "150 K": 0.623, "200 K": 0.727, "250 K": 0.798, "300 K": 0.847, "400 K": 0.907, "500 K": 0.939, "600 K": 0.958}}, "dielectric_response": {"method": "Perturbation theory in r²SCAN+rVV10 by our DFT code, on a shifted 2×2×2 mesh, with the ions' part from the harmonic modes at Γ. One soft mode can dominate that part in a cell.", "known_error": "These weren't themselves checked against measurements. In 356 oxide cells both constants were a median 2% above those of a method in VASP, whose static constant erred by about 25% against measured oxides. That one was 1.6 to 1.8 times too high for five of nine films with much La or Zr, and only 0.4 to 0.6 of the four highest measured constants, those of Nb₂O₅, SrTa₂O₆, LaLuO₃ and a bismuth borate.", "electronic_dielectric_constant": 4.21, "static_dielectric_constant": 13.7, "mean_born_charges_e": {"O": -2.06, "Sn": 3.94, "Zn": 2.21}}, "run_times": ["r²SCAN+rVV10 relaxation, perturbation theory with a field and Allen–Feldman sums in our DFT code (98 atoms): 655 s on 16 vCPUs (AMD EPYC)."]}